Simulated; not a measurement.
{"formula": "HfNb2C2", "space_group": "Immm", "property": "surface energy and work function", "of": {"face": "(0 0 1)", "termination": "half a plane of Hf, with C at 1.63 Å beneath it as cut"}, "method": {"name": "r²SCAN on a slab", "program": "dft", "known_error": "In our r²SCAN tests, work functions were 0.2 eV too low on average and up to 0.7 (37 faces of 16 crystals), and five elements' mean surface energies within 21% of measurement; compounds' are untested."}, "notes": ["The surface stress is rough: in our test on one face of a metal, it went from 0.8 to 1.9 N/m with the mesh and the thickness.", "The cut leaves half of one plane on each side, and a face that ends in a whole plane can have very different values.", "The cut breaks 35.5 Hf–Nb (3.11 to 3.27 Å), 14.2 Hf–C (2.29 Å) and 7.1 Hf–Hf (3.22 Å) bonds per nm², for the two new faces together.", "The slab is bare and stoichiometric. A learned potential (PET-OMat) chose its cut and starting positions, from which r²SCAN relaxed it. A reconstruction may have been missed, and no other thickness was tried.", "The values leave out spin–orbit coupling."], "values": {"surface_energy_J_per_m2": 2.91, "work_function_eV": 2.77, "tensile_surface_stress_averaged_over_directions_N_per_m": 1.0, "outer_atoms_move_out_from_slab_middle_A": {"Hf": -0.2}}, "structure": {"cell": {"a": 3.224, "b": 4.368, "c": 9.864}, "sites": [["Hf", "2a", 0, 0, 0], ["Nb", "4i", 0, 0, 0.3148], ["C", "4j", 0.5, 0, 0.1655]], "relaxed_in": "r²SCAN", "starting_structure": "a calculated one from the Alexandria database", "slab": {"atoms": 30, "thickness_A": 14.8, "surface_cell": {"a": 4.37, "b": 6.45, "gamma": 90.0}}}, "ground_state": {"method": "r²SCAN", "program": "dft", "energy_above_hull_meV_per_atom": 45, "magnetic_order": "none"}, "notes_on_the_results": {"notes": ["Another cut of this face gives 2.93 J/m², as the mean of its two sides."]}, "run_times": {"this_property": ["The learned potential PET-OMat, first guess at the structure, which DFT may not use (5 atoms): 11 s on 4 vCPUs (AMD EPYC).", "The learned potential PET-OMat, screening and relaxations of candidate slabs, 3 runs (at most 112 atoms): from 27 s (1 face) to 2.5 min (14 faces) on 16 vCPUs (AMD EPYC), summing to 3.4 min.", "r²SCAN relaxation in a fixed cell (30 atoms, 45 k-points, cell with vacuum, 6 steps): 38 s on 16 vCPUs (AMD EPYC).", "r²SCAN single point, 2 runs: 38 s (10 atoms, 1,638 k-points) and 74 s (30 atoms, 104 k-points, cell with vacuum) on 16 vCPUs (Intel Xeon).", "r²SCAN single point, 2 runs (5 atoms): 43 s (2,890 k-points) and 96 s (3,016 k-points) on 4 vCPUs (Intel Xeon).", "r²SCAN relaxation in a fixed cell, 3 runs (cell with vacuum): from 18 s (15 atoms, 108 k-points, 5 steps) to 49 s (20 atoms, 84 k-points, 6 steps) on 16 vCPUs (Intel Xeon), summing to 1.8 min.", "r²SCAN single point, 3 runs (cell with vacuum): from 53 s (15 atoms, 221 k-points) to 67 s (20 atoms, 170 k-points) on 16 vCPUs (Intel Xeon), summing to 3.1 min.", "r²SCAN single point (5 atoms, 3,094 k-points): 2.6 min on 4 vCPUs (Intel Xeon).", "Together these used 3.2 vCPU-hours.", "These runs were for 4 cuts of its faces together."]}}